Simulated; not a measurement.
{"formula": "CaB4O6F2", "space_group": "P-1", "property": "elastic stiffness", "method": {"name": "r²SCAN, from the stresses under strains of about 1% with the atoms relaxed, at 0 K", "program": "dft", "known_error": "In our tests of r²SCAN on semiconductors and insulators without moments, the bulk modulus was typically 6% from the measured one (167 crystals), and the shear modulus 4%, mostly too high (57)."}, "notes": ["The constants are the independent ones, in Voigt's notation, with x along a and y in the plane of a and b.", "The first three moduli are a polycrystal's, as Hill's means of Reuss's and Voigt's bounds, and they give the sound speeds and the Debye temperature. The hydrostatic bulk modulus is a single crystal's, in the limit of zero pressure. The minimum conductivity is Cahill's estimate of what vibrations alone would carry in the same solid fully disordered, at high temperature, and isn't the crystal's.", "An elastically stable crystal can still have unstable vibrations.", "The remaining notes are on the crystal's structure and ground state.", "The gap in r²SCAN is typically 20 to 30% too narrow, by our tests."], "caution": "Some of these results are doubtful; see the notes after them.", "structure": {"cell": {"a": 6.465, "b": 6.485, "c": 8.766, "alpha": 98.56, "beta": 98.55, "gamma": 119.53}, "sites": [["Ca", "2i", 0.1298, 0.3847, 0.2566], ["B", "2i", 0.0101, 0.2506, 0.8174], ["B", "2i", 0.2738, 0.1205, 0.7223], ["B", "2i", 0.3367, 0.5108, 0.693], ["B", "2i", 0.4488, 0.0407, 0.2638], ["O", "2i", 0.0532, 0.0578, 0.7538], ["O", "2i", 0.1633, 0.4803, 0.7841], ["O", "2i", 0.2439, 0.8158, 0.2371], ["O", "2i", 0.3231, 0.9363, 0.7118], ["O", "2i", 0.4278, 0.3442, 0.7022], ["O", "2i", 0.4425, 0.2471, 0.266], ["F", "2i", 0.0607, 0.2832, 0.9904], ["F", "2i", 0.2138, 0.4548, 0.5237]], "relaxed_in": "r²SCAN", "starting_structure": "a calculated one from the Open Quantum Materials Database"}, "values": {"bulk_modulus_GPa": 50.8, "shear_modulus_GPa": 27.4, "young_modulus_GPa": 69.7, "poisson_ratio": 0.27, "elastically_stable": true, "elastic_constants_GPa": {"C11": 145, "C12": 22.1, "C13": 30.6, "C22": 203, "C23": 11.0, "C33": 63.0, "C44": 7.2, "C55": 9.9, "C66": 65.6, "C14": -7.1, "C15": 2.9, "C16": -18.0, "C24": -6.0, "C25": -0.9, "C26": -17.1, "C34": -6.7, "C35": -1.3, "C36": 3.2, "C45": -0.7, "C46": 1.3, "C56": -2.8}, "density_g_per_cm3": 2.36, "hydrostatic_bulk_modulus_GPa": 41.7, "bulk_modulus_bounds_GPa": [41.7, 59.8], "shear_modulus_bounds_GPa": [15.2, 39.7], "universal_anisotropy_index": 8.5, "bulk_over_shear_modulus": 1.85, "young_moduli_along_x_y_z_GPa": [122, 192, 51.2], "linear_compressibilities_along_x_y_z_per_TPa": [4.14, 4.41, 15.5], "longitudinal_sound_speed_km_per_s": 6.08, "transverse_sound_speed_km_per_s": 3.41, "mean_sound_speed_km_per_s": 3.79, "debye_temperature_K": 497, "minimum_lattice_thermal_conductivity_W_per_m_K": 1.4}, "ground_state": {"method": "r²SCAN", "program": "dft", "energy_above_hull_meV_per_atom": 1, "magnetic_order": "none"}, "notes_on_the_results": {"notes": ["The crystal is so anisotropic that its polycrystal's moduli are only a rough guide."]}, "run_times": {"this_property": ["r²SCAN relaxation in a fixed cell for the elastic constants, 13 runs (26 atoms, 75 k-points): from 20 s (5 steps) to 38 s (7 steps) on 16 vCPUs (AMD EPYC), summing to 6.4 min."]}}